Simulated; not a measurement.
{"formula": "Ba2InSbO6", "space_group": "Fm-3m", "property": "point defect", "of": {"defect": "Sn on In's site"}, "method": {"name": "DD-RSH-CAM supercell at one k-point, with the atoms held where r²SCAN left them after a search in PBEsol, and corrected for its size", "program": "VASP 6.6.1, with our DFT code for the band gap and the permittivities, and pydefect 0.10.1 for the correction", "known_error": "Seventeen donors' levels were 0.19 eV from measured ones on average, but the six deeper than 0.1 eV were 0.4 off and the worst 1.7."}, "notes": ["Charges from +1 to −1 were calculated, in a supercell of 60 atoms whose images lie 10.2 Å apart. There, at one mean-value k-point, away from Γ, VASP relaxed nine defect structures with PBEsol, and then, with r²SCAN, the best at each charge that the defect held. A relaxation stops, often at its first step in the second functional, once it is predicted to gain under 4 meV more in the first or 8 meV in the second, and that gain is counted. One that runs out of steps may have up to 50 meV left. The size correction (after Kumagai and Oba) uses a static permittivity of 18.2.", "Only the nearest neighbours are listed, so longer bonds may be left out.", "The remaining notes are on the crystal's structure and ground state.", "The gap of an oxide of Zn, Cd, In or tetravalent Sn in r²SCAN is often half the real one."], "caution": "Some of these results are doubtful; see the notes after them.", "structure": {"cell": {"a": 8.291}, "sites": [["Ba", "8c", 0.25, 0.25, 0.25], ["In", "4a", 0, 0, 0], ["Sb", "4b", 0.5, 0.5, 0.5], ["O", "24e", 0.26, 0, 0]], "relaxed_in": "r²SCAN", "starting_structure": "a calculated one from the Materials Cloud three-dimensional crystals database, as copied in the data set Massive Atomic Diversity"}, "values": {"host_band_gap_eV": 3.87, "stable_charges": [1, 0], "transition_levels": [{"charges": "+1/0", "above_valence_band_eV": 3.87, "below_conduction_band_eV": 0.0, "kind": "shallow donor"}]}, "ground_state": {"method": "r²SCAN", "program": "our DFT code", "energy_above_hull_meV_per_atom": 0, "magnetic_order": "none"}, "notes_on_the_results": {"notes": ["VASP then ran DD-RSH-CAM on two of the defect's structures and on the perfect cell, with the atoms held. Those are the states that were stable in r²SCAN or might become so, and the hybrid hasn't tested any other charge. The valence-band top is the perfect cell's highest level, moved by r²SCAN's step from its k-point to the true top, and the gap of 3.9 eV is DD-RSH-CAM's by our DFT code. These values leave out spin–orbit coupling, which hardly changes the ground state's gap. DD-RSH-CAM's share of exact exchange falls from 100% at short range to 23% at long range, which is the inverse of the crystal's electronic permittivity, and is half way between at 0.3 Å.", "As the Fermi level rises through the gap, the defect's charge goes from +1 to 0. (+1/0) is shallow: no deeper state of its electron was found, and a hydrogen-like model with a calculated band mass of 0.21 free-electron masses binds it by under 0.01 eV. No negative state was found to be stable in the gap.", "Counting from the valence-band top, the study from r²SCAN's energies, in HSE06's gap of 2.6 eV, has (+1/0) shallow, under 0.01 eV from the conduction-band bottom by a hydrogen-like model.", "At a charge of +1, it has 6 O at 2.08 Å, where In had 6 O at 2.16 Å.", "At a charge of −1 the extra electrons spread widely from each of the search's usual starting structures that settled in PBEsol, whose conduction band lies too low. So three distorted starting structures were relaxed again at a k-point where that band lies 1.40 eV higher. None gave a settled structure with those electrons localised in the gap. A DX centre isn't ruled out.", "A shallow level's depth isn't the hybrid's own, since the model takes its mass and permittivity from the study in r²SCAN. In our tests on nine oxides of Zn, Cd or main-group metals, DD-RSH-CAM's gap was always wider than the measured one, by 0.7 eV on average. So this gap may be too wide, and levels may lie nearer one edge or both than is given."]}, "run_times": {"this_property": ["Our DFT code, r²SCAN DFPT permittivity and Born charges with their ground state (10 atoms, 5×5×5 k-mesh, further k-points of its own for the field's response): 22 s on 4 vCPUs (AMD EPYC 9R45).", "Our DFT code, RPA@r²SCAN dielectric matrix at one q-point with its ground state (10 atoms, 4 k-points, 1,279 empty bands, 150 eV screening cutoff): 12 s on 16 vCPUs (AMD EPYC).", "Our DFT code, DD-RSH-CAM single point (10 atoms, 4×4×4 k-mesh): 17 s on 16 vCPUs (AMD EPYC).", "Our DFT code, HSE06 single point (10 atoms, 4×4×4 k-mesh): 19 s on 16 vCPUs (AMD EPYC).", "Our DFT code, r²SCAN single point with band energies (10 atoms, 5×5×5 k-mesh, bands at 4 k-points): 6 s on 4 vCPUs (AMD EPYC).", "Our DFT code, r²SCAN DFPT Γ-point phonons, permittivity and Born charges with their ground state (10 atoms, 5×5×5 k-mesh, further k-points of its own for the field's response): 25 s on 16 vCPUs (AMD EPYC).", "pydefect, finite-size charge corrections, 9 runs: 2 to 3 s each on 4 vCPUs (AMD EPYC), summing to 19 s.", "Its runs, timed or not, include those on the perfect crystal, and the semilocal search for the defect's structures."]}}